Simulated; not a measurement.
{"formula": "Ra2CoNbO6", "space_group": "I4/mmm", "property": "relaxed structure and formation energy", "method": {"name": "r²SCAN+U (U = 2.3 eV on Co)", "program": "dft", "known_error": "On oxides and halides with a U in our tests, it missed measured formation enthalpies by 0.03 eV per atom and volumes by 1% on average."}, "notes": ["One compound that might be among its lowest competing phases, Ra₈Co₇O₂₁ (structure by analogy, space group Fdd2, with 72 atoms in its primitive cell), went uncalculated, so the energy above the hull may be too low.", "DFT took every step of the relaxation. No distortion of lower symmetry was looked for, except any that an order of spins or orbitals brings, so the crystal may be unstable against one.", "The values with spin–orbit coupling rest on a further run, with no atom moved and the spins started along c. All the others leave it out.", "The hull is built from a list of measured and predicted phases of these elements, in the same method. Most of those were relaxed by a learned potential and then loosely by DFT, which in a few left the potential's cell as it was.", "The energies of the metals with a U, and of O₂, F₂ and Cl₂, each have a shift that is fitted to measured formation enthalpies.", "A label such as O1 counts that element's sites, in the structure's order.", "The formation energy is relative to bcc Ra, Co's fitted energy, bcc Nb and O₂'s fitted energy.", "Nearly all the compounds of Ra from which the hull is built are copies of like elements' compounds, so a missing competing phase is likelier than usual.", "Radium has no stable isotope, so this crystal is radioactive.", "Its gap is called direct or indirect in the zone of the magnetic cell, which is twice as large as the crystal's primitive cell and folds its bands.", "In our tests on oxides, the gap in r²SCAN with a U missed measured ones by 0.5 eV on average, and was about as often too wide as too narrow.", "r²SCAN+U can choose the wrong magnetic order, or give one to a crystal that really has none.", "With a U, an order of the d orbitals can distort a crystal far more than it really does."], "caution": "Some of these results are doubtful; see the notes after them.", "values": {"formation_energy_eV_per_atom": -2.655, "energy_above_hull_meV_per_atom": 42, "band_gap_eV": 1.41, "gap_is_direct": false, "least_direct_gap_eV": 1.43, "density_g_per_cm3": 8.3, "volume_Å3_per_atom": 14.0, "magnetic_order": "antiferromagnetic", "kind_of_order_is_decided_in_this_method": false, "net_moment_μB_per_formula_unit": 0.0, "formation_energy_with_spin_orbit_eV_per_atom": -2.654, "band_gap_with_spin_orbit_eV": 1.34, "dimensions_of_bonding": 3, "is_polar": false, "nearest_neighbours_Å": {"Co–O": 1.89, "Nb–O": 1.98, "Ra–O": 2.89}, "neighbours": {"Ra": "12 O (8 at 2.89 and 4 at 2.97 Å) [RaO₁₂ cuboctahedron]", "Co": "6 O (2 at 1.89 and 4 at 2.22 Å, the nearest two 180° apart) [CoO₆ octahedron, uneven bonds]", "Nb": "6 O (4 at 1.98 and 2 at 2.08 Å) [NbO₆ octahedron]", "O1": "1 Co at 1.89 Å, 1 Nb at 2.08 Å (Co–O–Nb 180°) and 4 Ra at 2.97 Å", "O2": "1 Nb at 1.98 Å, 1 Co at 2.22 Å (Nb–O–Co 180°) and 4 Ra at 2.89 Å"}, "shortest_distances_of_other_pairs_Å": {"Ra–Co": 3.57, "Ra–Nb": 3.57, "Ra–Ra": 3.96, "Co–Nb": 3.96}, "lowest_mixture_of_other_formulas": [{"formula": "Ra3CoNb2O9", "space_group": "P-3m1", "share_of_atoms": 0.75, "formation_energy_eV_per_atom": -2.963, "structure_is_by_analogy": true}, {"formula": "RaCoO3", "space_group": "P6_3/mmc", "share_of_atoms": 0.25, "formation_energy_eV_per_atom": -1.898, "structure_is_by_analogy": true}], "energy_above_that_mixture_meV_per_atom": 42}, "structure": {"cell": {"a": 5.943, "c": 7.928}, "sites": [["Ra", "4d", 0, 0.5, 0.25], ["Co", "2a", 0, 0, 0], ["Nb", "2b", 0, 0, 0.5], ["O", "4e", 0, 0, 0.2379], ["O", "8h", 0.264, 0.264, 0]], "relaxed_in": "r²SCAN+U (U = 2.3 eV on Co)", "before_relaxation": {"source": "a guess, made by putting other elements into another crystal's structure, with its cell estimated from like compounds, by learned potentials and a fit to DFT's volumes", "space_group": "Fm-3m", "cell": {"a": 8.128}, "sites": [["Ra", "8c", 0.25, 0.25, 0.25], ["Co", "4a", 0, 0, 0], ["Nb", "4b", 0.5, 0.5, 0.5], ["O", "24e", 0.2469, 0, 0]]}}, "notes_on_the_results": {"notes": ["The crystal's relaxation began in space group Fm-3m with 10 atoms in the primitive cell, and didn't keep that symmetry.", "Through its 12 O, Ra shares faces with 6 Ra, 4 Co and 4 Nb, and corners with 12 Ra. Through its 6 O, Co shares faces with 8 Ra, and corners with 6 Nb. Through its 6 O, Nb shares faces with 8 Ra, and corners with 6 Co.", "No other structure of this formula was found to lie lower.", "Occupations of the d shells' natural orbitals, out of 1 for each spin, with U = 2.3 eV on Co: Co, majority 1.00 × 3, 0.99 × 2 and minority 1.00, 0.36, 0.21 × 2, 0.17.", "The electrons with a U may settle in several states, and this is the lowest that a search found in this cell. The orbitals with a U have less symmetry than the starting structure, and the atoms were free to follow."]}, "run_times": {"relaxation_and_ground_state": ["r²SCAN+U single point, 18 runs: from 6 s (10 atoms, 75 k-points, light settings) to 83 s (10 atoms, 75 k-points, spin-polarised) on 4 vCPUs (Intel Xeon), summing to 9.9 min.", "r²SCAN+U single point (20 atoms, 256 k-points, spin-polarised): 83 s on 16 vCPUs (Intel Xeon).", "r²SCAN+U search for the lowest filling of the orbitals, 3 runs (spin-polarised, light settings): from 24 s (20 atoms, 15 k-points) to 3.1 min (10 atoms, 16 k-points) on 4 vCPUs (Intel Xeon), summing to 4.3 min.", "r²SCAN+U relaxation, 3 runs (10 atoms): from 26 s (75 k-points, 4 steps) to 3.4 min (5×5×5 k-mesh, spin-polarised, 9 steps) on 4 vCPUs (Intel Xeon), summing to 4.5 min.", "r²SCAN+U relaxation, 3 runs (10 atoms): from 12 s (7×7×7 k-mesh, 2 steps) to 75 s (5×5×5 k-mesh, spin-polarised, 12 steps) on 16 vCPUs (Intel Xeon), summing to 2.4 min.", "r²SCAN+U single point with band energies, 3 runs (20 atoms, spin-polarised): from 34 s (24 k-points, bands at 12 k-points) to 2.1 min (256 k-points, bands at 86 k-points) on 16 vCPUs (Intel Xeon), summing to 3.8 min.", "r²SCAN+U+SOC single point with band energies (20 atoms, 24 k-points, bands at 12 k-points): 2.2 min on 16 vCPUs (Intel Xeon).", "Together these used 3.9 vCPU-hours."]}}